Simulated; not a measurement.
{"formula": "MoFeP", "space_group": "Pnma", "property": "magnetic moments under pressure", "method": {"name": "r²SCAN, from cells of slightly less and more volume with the shape and atoms relaxed, at 0 K", "program": "dft", "known_error": "In our tests of r²SCAN on three strongly magnetic metals, the net moment's fall with pressure was within 12% of the measured one in two of them, but three times too small in YFe₂, and in 29 crystals whose d ln m/d ln V was 1 or more, another meta-GGA found no magnetic order in half, and typically differed by a factor of two in the rest."}, "notes": ["The remaining notes are on the crystal's structure and ground state.", "r²SCAN puts the magnetic metals Cr, Fe and Co too low in energy beside many of their compounds, so one that has been made can seem unstable, most of all where that element is among its competing phases.", "r²SCAN can give a metal moments that are too large, or that the real one lacks, and can choose the wrong order."], "caution": "The crystal's structure or ground state is in some doubt; see the notes after the results.", "structure": {"cell": {"a": 5.893, "b": 3.638, "c": 6.682}, "sites": [["Mo", "4c", 0.027, 0.25, 0.1727], ["Fe", "4c", 0.14, 0.25, 0.5629], ["P", "4c", 0.2719, 0.25, 0.8799]], "relaxed_in": "r²SCAN", "starting_structure": "a calculated one from the Materials Project"}, "values": {"log_moment_slope_with_log_volume": 2.99, "hydrostatic_bulk_modulus_GPa": 283}, "ground_state": {"method": "r²SCAN", "program": "dft", "energy_above_hull_meV_per_atom": 16, "magnetic_order": "antiferromagnetic", "kind_of_order_is_decided_in_this_method": false}, "notes_on_the_results": {"notes": ["With 2% less and more volume (steps of 0.02 in ln V), and the shape and atoms relaxed, in the same magnetic order, the pressure changes by +5.93 and −5.39 GPa, which is a bulk modulus of 283 GPa. Each 1% of volume changes a by 0.34%, b by 0.35% and c by 0.31%.", "The integral of the spin density's size, which is 0.26 μB per atom, changes by −5.59% when squeezed and by +6.38% when stretched, so d ln m/d ln V is 2.99.", "The remaining notes are on the crystal's structure and ground state.", "Learned potentials relaxed some other structures of this formula and put them higher, and DFT didn't calculate them, so one may still be lower.", "The magnetic order is undecided, since the lowest states are too close to rank with confidence."]}, "run_times": {"this_property": ["r²SCAN relaxation in a fixed cell, 6 runs (12 atoms, 600 k-points, spin-polarised): from 29 s (1 step) to 65 s (4 steps) on 16 vCPUs (AMD EPYC), summing to 4.9 min."]}}